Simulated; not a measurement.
{"formula": "LaVO4", "space_group": "I4_1/amd", "property": "point defect", "of": {"defect": "Mo on V's site"}, "method": {"name": "HSE06 supercell at one k-point, with the atoms held where r²SCAN left them after a search in PBEsol, and corrected for its size", "program": "VASP 6.6.1, with our DFT code for the band gap and the permittivities, and pydefect 0.10.1 for the correction", "known_error": "Twenty donors' levels were 0.13 eV from measured ones on average, but the eight deeper than 0.1 eV were 0.3 off and the worst 1.2."}, "notes": ["Charges from +1 to −1 were calculated, in a supercell of 48 atoms whose images lie 9.9 Å apart. There, at one mean-value k-point, away from Γ, VASP relaxed seven defect structures with PBEsol, and then, with r²SCAN, the best at each charge that the defect held. A relaxation stops, often at its first step in the second functional, once it is predicted to gain under 4 meV more in the first or 8 meV in the second, and that gain is counted. One that runs out of steps may have up to 50 meV left. The size correction (after Kumagai and Oba) uses a static permittivity of 10.5 to 14.9 by axis.", "Where Mo has a partly filled d or f shell, its levels are less sure, since its structures and spins are r²SCAN's, and a hybrid too can misplace such a shell.", "Only the nearest neighbours are listed, so longer bonds may be left out.", "In such a compound of V, HSE06's gap may be too wide as well as too narrow, and the levels' depths err with it.", "The remaining notes are on the crystal's structure and ground state.", "In our tests on thirteen oxides of pentavalent V, the gap in r²SCAN was from 13% narrower than the measured one to 30% wider, and more often wider."], "caution": "Some of these results are doubtful; see the notes after them.", "structure": {"origin_choice": 2, "cell": {"a": 7.468, "c": 6.543}, "sites": [["La", "4a", 0, 0.75, 0.125], ["V", "4b", 0, 0.25, 0.375], ["O", "16h", 0, 0.0731, 0.2088]], "relaxed_in": "r²SCAN", "starting_structure": "a calculated one from the Materials Project"}, "values": {"host_band_gap_eV": 4.58, "stable_charges": [1, 0], "further_charges_may_be_stable": true, "transition_levels": [{"charges": "+1/0", "above_valence_band_eV": null, "below_conduction_band_eV": null}]}, "ground_state": {"method": "r²SCAN", "program": "our DFT code", "energy_above_hull_meV_per_atom": 0, "magnetic_order": "none"}, "notes_on_the_results": {"notes": ["VASP then ran HSE06 on two of the defect's structures and on the perfect cell, with the atoms held. Those are the states that were stable in r²SCAN or might become so, and the hybrid hasn't tested any other charge. The valence-band top is the perfect cell's highest level, moved by r²SCAN's step from its k-point to the true top, and the gap of 4.6 eV is HSE06's by our DFT code.", "As the Fermi level rises through the gap, the defect's charge goes from +1 to 0. (+1/0) isn't settled: at a charge of 0, the study in r²SCAN, with self-interaction taken out, traps its electron, and the hybrid binds it less than that study does, and by under 0.6 eV if at all, on a structure from that study. It isn't known whether the defect can turn negative.", "Counting from the valence-band top, the study from r²SCAN's energies, in the same gap, has (+1/0) at 3.61 eV. That study's energy at a charge of 0 isn't plain r²SCAN's, whose self-interaction tends to spread a carrier. The trapped electron's energy is taken from its orbital, as calculated in the same structure without that carrier.", "At a charge of +1, it has 4 O at 1.76 Å, where V had 4 O at 1.71 Å.", "With self-interaction taken out, the study in r²SCAN traps an electron 0.98 eV from the conduction-band bottom, at a charge of 0. Methods can differ by half an eV or more on such a carrier, even on one structure.", "These further numbers aren't settled. A state at a charge of 0 isn't counted, since a carrier is bound less than in r²SCAN with its self-interaction taken out. If it is counted, then by HSE06's own states, at +1 and 0, (+1/0) lies 0.56 eV below the conduction-band bottom.", "No starting structure put a second electron into the first one's distortion, so a state with two may lie lower than any here, which would deepen its level or add one."]}, "run_times": {"this_property": ["Our DFT code, r²SCAN single point (12 atoms, 45 k-points): 4 s on 4 vCPUs (AMD EPYC).", "Our DFT code, HSE06 single point with band energies (12 atoms, 3×3×3 k-mesh, bands at 1 k-point): 13 s on 16 vCPUs (AMD EPYC).", "Our DFT code, r²SCAN single point with band energies (12 atoms, 5×5×5 k-mesh, bands at 4 k-points): 5 s on 4 vCPUs (AMD EPYC).", "Our DFT code, r²SCAN DFPT Γ-point phonons, permittivity and Born charges with their ground state (12 atoms, 45 k-points, 45-point k-mesh for the density and further k-points of its own for the field's response): 10 s on 16 vCPUs (AMD EPYC).", "pydefect, finite-size charge corrections, 11 runs: 2 to 4 s each on 4 vCPUs (AMD EPYC), summing to 25 s.", "Its runs, timed or not, include those on the perfect crystal, and the semilocal search for the defect's structures."]}}